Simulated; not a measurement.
{"formula": "GeSi", "crystal": "ordered SiGe", "space_group": "F-43m", "property": "how much a point defect lowers the lattice thermal conductivity", "of": {"defect": "Se on Ge's site", "site": "4a (0, 0, 0)", "charge": 1, "unpaired_electrons": 1, "guest's_distance_from_that_site_in_r²SCAN_Å": 0.0, "masses_amu": {"Se": 79.0, "Ge": 72.6}, "1e20_per_cm3_as_percent_of_the_atoms": 0.21}, "series": ["Defects on Ge's site in ordered SiGe, at a charge of +1, as scatterers of heat", "Se on Ge's site in ordered SiGe, at each charge, as a scatterer of heat", "Se on Ge's site in different crystals, at a charge of +1, as a scatterer of heat"], "method": {"programs": "VASP 6.6.1 for the forces, phono3py 4.13 for three-phonon scattering and the Boltzmann equation, FourPhonon 1.3 for four-phonon scattering, and our own scripts for the sum over the three lowest branches, isotope scattering (by Tamura's formula), relaxations, force constants and T-matrix", "steps": ["The defect's spin and starting structure were taken from a separate search of ours in VASP, among several structures. By that search's energies in r²SCAN, set against HSE06's band edges, this is its stable charge for Fermi levels from 0.34 to 0.76 eV above the valence-band top, in a gap of 1.09 eV.", "It was relaxed in r²SCAN in supercells of 64 and 216 sites, and from r²SCAN's structure in HSE06 and in PBEsol in 64, each at that method's own lattice constants, in a uniform background charge, with its spin held. Since one k-point can distort a defect in the small supercell, r²SCAN relaxed it there with 4 symmetric ones, and the force that one alone then leaves was taken out of the other two methods' relaxations. Its distances and stretching constants are given for the large supercell in r²SCAN, and for the small one in the other two. ", "In each of those, force constants were calculated for the guest and its first neighbours, and for any far-moved or spin-bearing atoms and their neighbours, by moves of ±0.02 Å, with symmetry used for equivalent atoms. In r²SCAN's small supercell that was done for the nearest 17 atoms, out to about the second neighbours, and every method takes the outer ones' part from there. HSE06 and PBEsol take the change from the small supercell to the large one from r²SCAN. Further out, to about 11 Å, the change in the force constants comes from the defect's strain and the pure crystal's third-order constants.", "Each phonon's rate of scattering is the T-matrix's, which holds to all orders for one defect in an endless crystal (after Mingo and others, 2010). It's averaged over the defect's orientations, multiplied by the concentration, and added to the phonon's other rates. A rate that is given for a frequency is a weighted mean over the phonons within about 12% of it, each scaled to it as the fourth power (or within about 20% and as the square, for the pure crystal's). So near a sharp resonance it can be far from the rate at that very frequency. Mass and bonds interfere, so their separate parts don't add up to the whole. A resonance here is a frequency at which one scattering channel's phase shift rises through an odd multiple of π/2, where that channel scatters as strongly as it can. It may be sharp or very broad, and is counted only if the shift goes on by at least 0.1π before it falls back. The shifts are found with the crystal's spectrum smoothed over about 0.2% of its highest frequency, so a resonance that needs a sharper feature of that spectrum, such as a flat band's edge, isn't counted. In 200 tests on coarser grids of frequencies and wavevectors, 96% gave the same result within 3%. In the others the lowest resonance moved by up to 60%, or was found on only one grid.", "The pure crystal was relaxed in each method, at 0 K and with no thermal expansion. HSE06's was relaxed in r²SCAN with the hybrid's change in the forces and stress added, as found in a supercell of 64 atoms.", "Its harmonic force constants come from moving each atom by ±0.02 Å, in r²SCAN in a supercell of 216 atoms. HSE06's and PBEsol's are those, plus the method's own difference from r²SCAN in 64 atoms. Each supercell has one k-point, away from Γ, and a cutoff of 420 eV. The host's Ge has its d shell in the PAW core. The dipoles' long-range part has VASP's Born charges in PBEsol, and the electronic permittivity in r²SCAN from our DFT code.", "Its third- and fourth-order constants were fitted to the forces in small, randomly shaken supercells, in r²SCAN and in PBEsol. HSE06 has no fit of its own. It takes r²SCAN's, with the third order multiplied by 1.01, the ratio of the two methods' cubic forces in one shaken supercell.", "The conductivity is the lattice's alone, with three-phonon, four-phonon and natural isotope scattering, and is a mean over directions unless one is named. Relaxation times were summed over a mesh of 29,791 wavevectors, except in the three lowest branches, which our own script summed over 6,000 distinct ones that crowd towards Γ. There the three- and four-phonon rates are interpolated, with the three-phonon ones near Γ calculated on meshes two and four times as fine. For longer waves than were calculated, both are taken to fall as the square of the frequency. What the full solution of the Boltzmann equation adds to the relaxation times' result was taken from a mesh of 9,261 wavevectors, and the tunnelling between branches was added."], "known_error": "This method missed our pass mark against measurements at 300 K. For 11 impurities that give few free carriers, r²SCAN's added thermal resistivity is typically off by a factor of 1.6, either way, where the mark was 1.5. The worst three are off by 2.5 to 3, and the conductivity itself typically by 22%. Of 21 pairs of their samples that differ clearly, 15 are in the right order. A twelfth impurity gave no result. It's much worse for dopants that give free carriers. For five in Si, 3C-SiC and GaN, the measured added resistivity is typically four times r²SCAN's, and can be far more, probably because the carriers' own scattering is left out. So these values aren't those of a crystal with that many free carriers. The change in the force constants is cut off beyond the nearest atoms, in every method alike. Against r²SCAN's own forces for a frozen sound wave, on ten dopants, that put the bonds' part of the scattering off by about 10% in the middle of the acoustic band, and by a typical factor of 1.5 (2.7 at worst) at the lowest frequencies tested, either way. Against published calculations of 12 defects, r²SCAN's added resistivity is within 40% for nine. For three shallow dopants it's about two to four times smaller than theirs, which we haven't explained."}, "results": {"r²SCAN": {"mean_conductivity_at_300_K_without_free_carriers_W_per_m_K": {"pure": 128, "1e17 per cm³": 127, "1e18 per cm³": 120, "1e19 per cm³": 89.7, "1e20 per cm³": 42.8, "1e21 per cm³": 14.9}, "defects_per_cm3_that_lower_it_by": {"a tenth": 1.8e+18, "half": 3.5e+19}, "with_1e20_defects_per_cm3": {"fall_at_300_K_percent": 67, "added_thermal_resistivity_at_300_K_m_K_per_kW": 16, "conductivity_at_300_K_with_part_of_the_scattering_W_per_m_K": {"the change of mass alone": 126, "the change of the bonds alone": 43.8}, "other_conductivities_W_per_m_K": {"at 200 K": {"pure": 194, "with_defects": 58.1}, "at 400 K": {"pure": 95.0, "with_defects": 35.3}, "at 600 K": {"pure": 61.1, "with_defects": 26.8}, "with boundaries that limit free paths to 20 nm, at 300 K": {"pure": 10.5, "with_defects": 7.8}, "with boundaries that limit free paths to 100 nm, at 300 K": {"pure": 29.5, "with_defects": 15.3}, "with boundaries that limit free paths to 1000 nm, at 300 K": {"pure": 73.1, "with_defects": 24.5}}, "below_which_half_of_the_heat_is_carried_by_relaxation_times_at_300_K": {"frequency_THz": {"pure": 2.1}, "free_path_nm": {"pure": 780}}, "mean_scattering_rates_of_phonons_at_300_K_per_ns": {"0.5 THz": {"by_their_mass_alone": 7.4e-05, "in_the_pure_crystal": 0.74}, "1 THz": {"by_their_mass_alone": 0.0013, "in_the_pure_crystal": 1.9}, "1.5 THz": {"by_their_mass_alone": 0.0079, "in_the_pure_crystal": 2.6}, "2 THz": {"by_their_mass_alone": 0.036, "in_the_pure_crystal": 4.0}, "3 THz": {"by_their_mass_alone": 0.58, "in_the_pure_crystal": 22}, "4 THz": {"by_their_mass_alone": 0.72}}}, "lowest_resonance": "none up to 4.8 THz, below which over 90% of the pure crystal's heat is carried", "the_guest's_neighbours": [{"to": "4 Si", "distance_Å": 2.55, "stretching_constant_eV_per_Å2": 1.5}], "Ge's_neighbours_in_the_pure_crystal": [{"to": "4 Si", "distance_Å": 2.4, "stretching_constant_eV_per_Å2": 7.3}], "principal_stiffnesses_against_moving_that_atom_alone_eV_per_Å2": {"Se": [5.8, 5.8, 5.8], "Ge in the pure crystal": [12.7, 12.7, 12.7]}}, "HSE06": {"mean_conductivity_at_300_K_without_free_carriers_W_per_m_K": {"pure": 133, "1e17 per cm³": 132, "1e18 per cm³": 126, "1e19 per cm³": 95.3, "1e20 per cm³": 46.6, "1e21 per cm³": 16.3}, "defects_per_cm3_that_lower_it_by": {"a tenth": 2e+18, "half": 3.8e+19}, "with_1e20_defects_per_cm3": {"fall_at_300_K_percent": 65, "added_thermal_resistivity_at_300_K_m_K_per_kW": 14, "conductivity_at_300_K_with_part_of_the_scattering_W_per_m_K": {"the change of mass alone": 132, "the change of the bonds alone": 47.5}, "other_conductivities_W_per_m_K": {"at 200 K": {"pure": 203, "with_defects": 63.4}, "at 400 K": {"pure": 99.5, "with_defects": 38.3}, "at 600 K": {"pure": 64.4, "with_defects": 29.1}, "with boundaries that limit free paths to 20 nm, at 300 K": {"pure": 10.7, "with_defects": 8.09}, "with boundaries that limit free paths to 100 nm, at 300 K": {"pure": 30.5, "with_defects": 16.1}, "with boundaries that limit free paths to 1000 nm, at 300 K": {"pure": 75.5, "with_defects": 26.1}}, "below_which_half_of_the_heat_is_carried_by_relaxation_times_at_300_K": {"frequency_THz": {"pure": 2.2}, "free_path_nm": {"pure": 810}}, "mean_scattering_rates_of_phonons_at_300_K_per_ns": {"0.5 THz": {"by_their_mass_alone": 7.2e-05, "in_the_pure_crystal": 0.68}, "1 THz": {"by_their_mass_alone": 0.0013, "in_the_pure_crystal": 1.9}, "1.5 THz": {"by_their_mass_alone": 0.0077, "in_the_pure_crystal": 2.6}, "2 THz": {"by_their_mass_alone": 0.035, "in_the_pure_crystal": 3.8}, "3 THz": {"by_their_mass_alone": 0.58, "in_the_pure_crystal": 22}, "4 THz": {"by_their_mass_alone": 0.71}}}, "lowest_resonance": "none up to 4.8 THz, below which over 90% of the pure crystal's heat is carried", "the_guest's_neighbours": [{"to": "4 Si", "distance_Å": 2.54, "stretching_constant_eV_per_Å2": 1.9}], "Ge's_neighbours_in_the_pure_crystal": [{"to": "4 Si", "distance_Å": 2.4, "stretching_constant_eV_per_Å2": 7.7}], "principal_stiffnesses_against_moving_that_atom_alone_eV_per_Å2": {"Se": [6.3, 6.3, 6.3], "Ge in the pure crystal": [13.1, 13.1, 13.1]}}, "PBEsol": {"mean_conductivity_at_300_K_without_free_carriers_W_per_m_K": {"pure": 107, "1e17 per cm³": 107, "1e18 per cm³": 104, "1e19 per cm³": 84.6, "1e20 per cm³": 45.9, "1e21 per cm³": 16.8}, "defects_per_cm3_that_lower_it_by": {"a tenth": 3.4e+18, "half": 6.4e+19}, "with_1e20_defects_per_cm3": {"fall_at_300_K_percent": 57, "added_thermal_resistivity_at_300_K_m_K_per_kW": 12, "conductivity_at_300_K_with_part_of_the_scattering_W_per_m_K": {"the change of mass alone": 106, "the change of the bonds alone": 46.7}, "other_conductivities_W_per_m_K": {"at 200 K": {"pure": 168, "with_defects": 63.2}, "at 400 K": {"pure": 77.5, "with_defects": 36.9}, "at 600 K": {"pure": 48.1, "with_defects": 26.9}, "with boundaries that limit free paths to 20 nm, at 300 K": {"pure": 9.7, "with_defects": 7.66}, "with boundaries that limit free paths to 100 nm, at 300 K": {"pure": 26.1, "with_defects": 15.7}, "with boundaries that limit free paths to 1000 nm, at 300 K": {"pure": 61.0, "with_defects": 26.4}}, "below_which_half_of_the_heat_is_carried_by_relaxation_times_at_300_K": {"frequency_THz": {"pure": 1.9}, "free_path_nm": {"pure": 840}}, "mean_scattering_rates_of_phonons_at_300_K_per_ns": {"0.5 THz": {"by_their_mass_alone": 9.3e-05, "in_the_pure_crystal": 0.9}, "1 THz": {"by_their_mass_alone": 0.0017, "in_the_pure_crystal": 2.1}, "1.5 THz": {"by_their_mass_alone": 0.011, "in_the_pure_crystal": 2.7}, "2 THz": {"by_their_mass_alone": 0.067, "in_the_pure_crystal": 7.5}, "3 THz": {"by_their_mass_alone": 0.8, "in_the_pure_crystal": 34}, "4 THz": {"by_their_mass_alone": 0.71, "in_the_pure_crystal": 35}}}, "lowest_resonance": "none up to 4.5 THz, below which over 90% of the pure crystal's heat is carried", "the_guest's_neighbours": [{"to": "4 Si", "distance_Å": 2.54, "stretching_constant_eV_per_Å2": 2.2}], "Ge's_neighbours_in_the_pure_crystal": [{"to": "4 Si", "distance_Å": 2.41, "stretching_constant_eV_per_Å2": 7.2}], "principal_stiffnesses_against_moving_that_atom_alone_eV_per_Å2": {"Se": [6.0, 6.0, 6.0], "Ge in the pure crystal": [12.0, 12.0, 12.0]}}}, "structure": {"host": {"cell_in_Å": {"r²SCAN": {"a": 5.553}, "HSE06": {"a": 5.546}, "PBEsol": {"a": 5.56}}, "sites_in_r²SCAN": [["Ge", "4a", 0.0, 0.0, 0.0], ["Si", "4c", 0.25, 0.25, 0.25]], "starting_structure": "a calculated one from the Materials Project"}, "the_guest's_place_in_r²SCAN_as_fractions_of_the_cell": [0.0, 0.0, 0.0], "nearby_atoms_in_r²SCAN_in_Å_from_the_guest_with_x_along_a_and_y_in_the_plane_of_a_and_b": [["Se", 0.0, 0.0, 0.0], ["Si", 1.47, 1.47, 1.48], ["Si", -1.48, 1.47, -1.47], ["Si", 1.47, -1.48, -1.47], ["Si", -1.48, -1.48, 1.48], ["Ge", 2.79, 2.79, -0.02], ["Ge", -2.79, -2.79, -0.02], ["Ge", -2.79, -0.02, -2.79], ["Ge", 0.02, 2.79, -2.79], ["Ge", 2.79, -0.02, 2.79], ["Ge", 0.02, -2.79, 2.79], ["Ge", 2.79, -2.79, 0.02], ["Ge", -0.02, -2.79, -2.79], ["Ge", 2.79, 0.02, -2.79], ["Ge", -2.79, 2.79, 0.02], ["Ge", -2.79, 0.02, 2.79], ["Ge", -0.02, 2.79, 2.79]]}, "notes": {"on all the methods": ["These values are for this defect alone, spread at random, with no clusters or precipitates. The higher concentrations may be far more than the crystal can dissolve.", "A charged defect comes with free carriers or with other defects that balance its charge, and their own scattering is left out, as is any heat that carriers conduct. For a shallow dopant, the free carriers can scatter more than the dopant does.", "Scattering by the defect's spin, or by its hopping between equivalent distortions, is left out.", "Spin–orbit coupling is left out.", "In r²SCAN, the added resistivity at 1e20 per cm³ changes by 1.5% without the finest mesh of wavevectors, by relaxation times, and by 2.3% if the second neighbours' own force constants come from the strain alone.", "In the small supercell, one k-point leaves a force of up to 0.24 eV/Å in r²SCAN on the structure that was relaxed with several. So the defect feels its periodic images strongly there, and the other methods' differences from r²SCAN are less sure.", "The real material's atoms are disordered, which scatters phonons strongly. This ordered model conducts much better, so a defect lowers its conductivity by a larger share.", "The pure crystal's own force constants and scattering rates were calculated once beforehand, in 105 core-hours, which the runs below leave out.", "VASP prints its BRMIX warning once in a charged cell's first, rough run, since that starts from neutral atoms' density. That one is harmless."], "on r²SCAN": ["Left free, it lost some of the symmetry of r²SCAN's structure in the small supercell, but gained only 5 meV by that. The single k-point lacks that symmetry too and is the likely cause, so it was relaxed again with the symmetry held, and that is the structure used."], "on HSE06": ["Force constants that should be equal differ from their mean by up to 0.55 eV/Å², or 4.2% of a host atom's stiffness, so they are rough.", "Left free, it lost some of the symmetry of r²SCAN's structure in the small supercell, but gained under 1 meV by that. The single k-point lacks that symmetry too and is the likely cause, so it was relaxed again with the symmetry held, and that is the structure used."], "on PBEsol": ["Force constants that should be equal differ from their mean by up to 0.45 eV/Å², or 3.7% of a host atom's stiffness, so they are rough.", "Left free, it lost some of the symmetry of r²SCAN's structure in the small supercell, but gained only 2 meV by that. The single k-point lacks that symmetry too and is the likely cause, so it was relaxed again with the symmetry held, and that is the structure used."]}, "run_times": ["r²SCAN relaxation in VASP, 4 runs (64 to 216 atoms): 1,231 to 1,914 s each on 32 vCPUs (AMD EPYC, Intel Xeon).", "r²SCAN relaxation in VASP (64 atoms): 149 s on 16 vCPUs (AMD EPYC).", "r²SCAN force constants in VASP, 4 runs (64 atoms): 1,133 to 1,557 s each on 16 vCPUs (AMD EPYC).", "the change in the force constants, and the supercell's stability, 14 runs: 1 to 2 s each on 4 vCPUs (AMD EPYC, Intel Xeon).", "r²SCAN force constants in VASP, 2 runs (216 atoms): 1,922 to 3,967 s each on 32 vCPUs (AMD EPYC, Intel Xeon).", "the change in the force constants, matched between the supercells, 3 runs: 2 s each on 4 vCPUs (Intel Xeon).", "the T-matrix, and the Boltzmann equation in phono3py, 3 runs: 293 to 296 s each on 16 vCPUs (Intel Xeon).", "the scattering's phase shifts, for any resonances, 3 runs: 117 to 150 s each on 16 vCPUs (Intel Xeon).", "HSE06 relaxation in VASP, 2 runs (64 atoms): 653 to 913 s each on 16 vCPUs (AMD EPYC).", "HSE06 single point, with the orbitals' phases, in VASP (64 atoms): 427 s on 16 vCPUs (AMD EPYC).", "HSE06 force constants in VASP, 5 runs (64 atoms): 1,188 to 1,424 s each on 16 vCPUs (AMD EPYC, Intel Xeon).", "PBEsol relaxation in VASP, 2 runs (64 atoms): 79 to 113 s each on 16 vCPUs (AMD EPYC, Intel Xeon).", "PBEsol force constants in VASP, 2 runs (64 atoms): 238 to 529 s each on 16 vCPUs (AMD EPYC, Intel Xeon)."]}